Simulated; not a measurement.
{"formula": "CaCrSi4O10", "space_group": "P4/ncc", "property": "surface energy and band edges", "of": {"face": "(0 0 1)", "termination": "half a plane of Ca, with CrO4 at 1.23 Å beneath it as cut"}, "method": {"name": "r²SCAN+U (U = 1 eV on Cr) on a slab, with HSE06 for the band edges that are marked so", "program": "dft", "known_error": "Magnets with a gap are untested, and on ten faces of other crystals ionisation energies were on average 0.8 eV too low in r²SCAN and 0.4 eV off in HSE06, and up to 1.7 and 1.1 too low. No slab in those tests had a U."}, "notes": ["The slab was started in the crystal's magnetic order, and no other was tried at the face.", "The band edges are the crystal's own, and leave out the face's states in the gap.", "The moments are sizes, for each element's outermost atoms, however deep those lie. Each is within a sphere whose radius is about 0.4 of its atom's shortest bond, so a change in that bond at the face changes the value by that alone.", "The cut leaves half of one plane on each side, and a face that ends in a whole plane can have very different values.", "The cut breaks 14.7 Ca–O (2.35 to 2.69 Å) bonds per nm², for the two new faces together.", "In the slab's middle, the orbitals that have a U started from the crystal's own filling. Near its faces they went on from a thinner slab's, which had started from that too. The free atoms were slightly shaken. The outer ions' other fillings weren't searched, and one may lie lower.", "The slab is bare and stoichiometric. A learned potential (PET-OMat) chose its cut and starting positions, from which r²SCAN+U relaxed it, with its middle held. A reconstruction may have been missed.", "The remaining notes are on the crystal's structure and ground state.", "In our tests on oxides, the gap in r²SCAN with a U missed measured ones by 0.5 eV on average, and was about as often too wide as too narrow.", "r²SCAN+U can choose the wrong magnetic order, or give one to a crystal that really has none."], "caution": "Some of these results are doubtful; see the notes after them.", "values": {"surface_energy_J_per_m2": 0.72, "ionisation_energy_eV": 4.01, "electron_affinity_eV": 0.68, "ionisation_energy_hse06_eV": 4.74, "electron_affinity_hse06_eV": 0.28, "gap_at_face_eV": 3.13, "empty_surface_states_below_conduction_bottom_eV": 0.2, "tensile_surface_stress_averaged_over_directions_N_per_m": -1.6, "outer_atoms_move_out_from_slab_middle_A": {"Ca": -0.71}, "moment_within_spheres_of_topmost_atoms_μB": {"Cr": 2.98}, "their_moment_within_spheres_in_the_crystal_μB": {"Cr": 3.02}}, "structure": {"origin_choice": 2, "cell": {"a": 7.389, "c": 15.155}, "sites": [["Ca", "4b", 0.75, 0.25, 0], ["Cr", "4c", 0.25, 0.25, 0.0795], ["Si", "16g", 0.0022, 0.0781, 0.3526], ["O", "8f", 0.5428, 0.4572, 0.25], ["O", "16g", 0.0004, 0.1457, 0.0815], ["O", "16g", 0.0004, 0.2043, 0.8729]], "relaxed_in": "r²SCAN+U (U = 1 eV on Cr)", "starting_structure": "a measured one from the Crystallography Open Database", "slab": {"atoms": 128, "thickness_A": 30.3, "surface_cell": {"a": 7.39, "b": 7.39, "gamma": 90.0}}}, "ground_state": {"method": "r²SCAN+U", "program": "dft", "energy_above_hull_meV_per_atom": 24, "magnetic_order": "antiferromagnetic", "kind_of_order_is_decided_in_this_method": false}, "notes_on_the_results": {"notes": ["Those differ slightly, which adds to the error of any difference between the runs, and can by itself fail a check.", "The lowest of the face's empty states lies only 0.88 eV under the vacuum level, and so may reach well outside the face.", "In HSE06 the crystal and the slab may have their open shells in different states, so its band edges are less sure.", "The remaining notes are on the crystal's structure and ground state.", "The lowest calculated mixture of competing phases rests on the fitted energy of Cr, with which that metal's compounds are usually off by 0.1 eV for each of its atoms, and seldom by over 0.3. Alloys and other metal-rich compounds of Cr are left out in r²SCAN+U, and one of them might lower the mixture.", "The magnetic order is undecided, since the lowest states are too close to rank with confidence.", "The gap depends on the order: in r²SCAN+U and on the same k-points, another state, with a net moment of 2.0 μB per formula unit, has a gap that is 0.14 eV narrower."]}, "run_times": {"this_property": ["The learned potential PET-OMat, first guess at the structure, which DFT may not use (64 atoms): 10 s on 4 vCPUs (AMD EPYC).", "The learned potential PET-OMat, screening and relaxations of candidate slabs, 6 runs: from 8 s (at most 96 atoms) to 45 min (at most 200 atoms, 9 faces) on 16 vCPUs, summing to 80 min.", "r²SCAN+U relaxation in a fixed cell, 7 runs (spin-polarised): from 90 s (64 atoms, 18 k-points, 6 steps) to 15 min (192 atoms, 3 k-points, cell with vacuum, 10 steps) on 16 vCPUs (AMD EPYC), summing to 37 min.", "r²SCAN+U single point, 10 runs (spin-polarised): from 23 s (64 atoms, 4 k-points, cell with vacuum) to 10 min (192 atoms, 8 k-points, cell with vacuum) on 16 vCPUs (AMD EPYC), summing to 23 min.", "r²SCAN+U single point with band energies, 2 runs (spin-polarised): 20 s (64 atoms, 8 k-points, bands at 1 k-point) and 5.6 min (128 atoms, 9 k-points, bands at 20 k-points, cell with vacuum) on 16 vCPUs (AMD EPYC).", "HSE06 single point (64 atoms, 8 k-points, spin-polarised): 57 s on 32 vCPUs (AMD EPYC).", "HSE06 single point (64 atoms, 4 k-points, spin-polarised, cell with vacuum): 41 min on 16 vCPUs (AMD EPYC).", "Together these used 51 vCPU-hours.", "These runs were for 3 cuts of its faces together."]}}